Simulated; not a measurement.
{"formula": "SmTe", "space_group": "Fm-3m", "property": "sound speeds, the Debye temperature, and rough estimates of the thermal conductivity", "method": {"name": "Christoffel's equation for sound, starting from the crystal as relaxed in PBEsol", "program": "dft", "run_in": "PBEsol", "by_quantity": ["Debye temperature, longitudinal speed of sound, transverse speed of sound: PBEsol, from the elastic constants"], "in_general": "The elastic constants, from strained cells in the ground state's own method, give the speeds and the Debye temperature. Cahill's model gives the conductivity of a glass, and Slack's formula a rough one for the crystal, with no scattering calculated and the anharmonicity guessed from Poisson's ratio. In our test on 51 measured crystals, with r²SCAN's elastic constants, Slack's was typically off by a factor of 2.6, either way. The ground state's own program gives the stresses. Our own scripts fit the elastic constants to them, and apply the published formulas.", "caveats": ["The ground state's runs didn't search the filling of the open d or f shell, so a state of lower energy, perhaps with a gap, may have been missed.", "Its ground states have the 4f electrons of Sm in the valence, without multiplets, so a moment is a spin moment alone. The real Sm²⁺ ion has no moment in its ground state, since its orbital moment cancels its spin. So the magnetic order here isn't real, though in our tests with r²SCAN+U it moved the gap by 0.5 eV."]}, "values": {"longitudinal_sound_speed_of_a_polycrystal_in_km/s": 3.27, "shear_sound_speed_of_a_polycrystal_in_km/s": 1.91, "Debye_mean_of_the_sound_speeds_in_km/s": 2.0, "highest_sound_speed_in_any_direction_in_km/s": 4.09, "lowest_sound_speed_in_any_direction_in_km/s": 1.41, "acoustic_impedance_of_a_polycrystal_in_MRayl": 23.6, "Debye_temperature_from_the_elastic_constants_in_K": 188, "least_lattice_thermal_conductivity_at_300_K_by_Cahill's_model_in_W/(m_K)": 0.38, "lattice_thermal_conductivity_at_300_K_by_Slack's_formula_in_W/(m_K)": null}, "structure": {"cell": {"a": 6.352}, "sites": [["Sm", "4a", 0, 0, 0], ["Te", "4b", 0.5, 0.5, 0.5]], "relaxed_in": "PBEsol", "starting_structure": "a measured one from the Crystallography Open Database"}, "notes_on_the_results": {"notes": ["Sound, from the elastic constants by the DFT code's PBEsol: in a polycrystal 3.27 km/s lengthwise and 1.91 in shear, from a bulk modulus of 42.1 GPa, a shear modulus of 26.3 GPa and a density of 7.20 g/cm³. Its acoustic impedance is 23.6 MRayl.", "The three waves' speeds in km/s are 4.09, 1.41 and 1.41 along a. Over all directions they range from 1.41 to 4.09.", "Debye temperature: 188 K, from a mean speed of 2.00 km/s, which is over the single crystal's directions and weights the slowest waves most.", "Cahill's model gives 0.38 W/(m K) at 300 K for the conductivity that its lattice would have as a glass, which is roughly the least that it could have.", "In PBEsol it is a metal, whose electrons carry and scatter heat, so Slack's estimate is left out."]}, "run_times": {"this_calculation": ["PBEsol relaxation in a fixed cell for the elastic constants, 2 runs (2 atoms, 18×18×18 k-mesh, spin-polarised, 1 step): 17 to 21 s each on 16 vCPUs (AMD EPYC).", "PBEsol relaxation in a fixed cell for the elastic constants (2 atoms, 18×18×18 k-mesh, spin-polarised, 1 step): 11 s on 4 vCPUs (AMD EPYC).", "Together these used 11 vCPU-minutes."]}}